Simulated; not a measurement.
{"material": "amorphous Ga₀.₉Zn₀.₁O₁.₄₅ on Si", "family": "amorphous insulators on silicon, germanium and other cubic channels", "design": {"channel": "Si", "host": "Ga", "guest": "Zn", "share": 0.1, "nitrogen": 0}, "what": "one cell of amorphous Ga₀.₉Zn₀.₁O₁.₄₅", "formula": "Ga46Zn5O74", "method": "Quenched from the melt with the learned potential PET-MAD, which also gave the vibrations, and relaxed with its cell in r²SCAN (our DFT code). The gap with vibrations is from one snapshot, so its difference from the gap at rest is noisy. A gap is at Γ. It passes over one filled level for every 20 anions, and up to as many empty ones that are spread over fewer than ten atoms. The optical permittivity is from r²SCAN in VASP.", "check_against_measurements": {"summary": "This method failed its check, against internal photoemission from one group on 12 channels and photoemission from seven groups on silicon. Between channels, a change in the insulator's conduction edge over the channel's valence edge was 0.68 eV off (root mean square), where 0.5 was allowed and predicting no change gives 0.70. A change of insulator was 0.69 eV off for electrons, against 0.64, and 0.87 for holes, against 0.92. Without silica, both were about twice as far off as predicting no change. Against internal photoemission, the conduction edges of insulators other than silica lay 0.5 eV too low on silicon, on average, and 0.5 eV too high on germanium. Barriers for holes were 0.7 eV too high on average, and Al₂O₃'s and HfO₂'s on silicon 0.9 to 2.3 eV too high. Nine of the alloy channels weren't compared, SiGe among them. The channel's gap, which the barrier for electrons subtracts, is unchecked, as are the density, the permittivity and the bonds.", "properties": {}}, "caveats": ["By our own rule, a cell is partly crystallised if its cations' strongest Bragg peak is over half a perfect crystal's. Glassy ones have 0.15 to 0.4 of it, and some lie between.", "The hybrid's gaps of these glasses can miss those of real films by about 2 eV either way. Silica's is 9.9 eV against a measured 8.9 (Afanas'ev and Stesmans, 2000)."], "quench_ps": 14.7, "partly_crystallised": false, "density_g_cm3": 5.127, "optical_permittivity_zz": 3.495, "gap_ev": {"r2scan": 2.476, "hse06": 3.625, "dielectric_dependent_pbe0": 4.719, "dielectric_dependent_pbe0_with_vibrations": 4.56}, "cations": {"Ga": {"anions_around": 4.522, "median_bond_angstrom": 1.893}, "Zn": {"anions_around": 4.0, "median_bond_angstrom": 1.991}}, "largest_force_left_ev_angstrom": 0.026, "structure_from_learned_potential": {"lattice_angstrom": [[11.499, 0.0, 0.0], [0.0, 11.499, 0.0], [0.0, 0.0, 11.499]], "sites_fractional": [["O", 0.2579, 0.4979, 0.4757], ["O", 0.9667, 0.2785, 0.1726], ["O", 0.802, 0.4931, 0.5328], ["O", 0.0396, 0.7144, 0.1673], ["Ga", 0.5417, 0.2024, 0.7339], ["Ga", 0.6212, 0.5889, 0.4796], ["Ga", 0.7111, 0.7944, 0.349], ["Ga", 0.5664, 0.8268, 0.0931], ["O", 0.8074, 0.091, 0.2302], ["O", 0.9842, 0.6994, 0.4254], ["Ga", 0.3025, 0.077, 0.651], ["Ga", 0.15, 0.1049, 0.8415], ["Ga", 0.9038, 0.9771, 0.9307], ["O", 0.8645, 0.0459, 0.5646], ["O", 0.6346, 0.9524, 0.3158], ["O", 0.3751, 0.2818, 0.475], ["O", 0.2696, 0.1973, 0.7566], ["Ga", 0.738, 0.5872, 0.1917], ["Ga", 0.1297, 0.8299, 0.8764], ["Ga", 0.2959, 0.8134, 0.6832], ["O", 0.0149, 0.7165, 0.914], ["Ga", 0.7461, 0.8492, 0.7202], ["Ga", 0.9851, 0.2361, 0.6466], ["Ga", 0.8766, 0.1432, 0.4316], ["O", 0.5141, 0.7111, 0.0046], ["Ga", 0.1239, 0.0002, 0.4189], ["Ga", 0.2141, 0.2572, 0.5011], ["Ga", 0.3037, 0.4494, 0.117], ["O", 0.4471, 0.5806, 0.8418], ["O", 0.6546, 0.7578, 0.4944], ["O", 0.4581, 0.9592, 0.9253], ["O", 0.6533, 0.5015, 0.8821], ["O", 0.4432, 0.432, 0.027], ["Ga", 0.5605, 0.0743, 0.9886], ["O", 0.2355, 0.0923, 0.5029], ["Zn", 0.114, 0.4816, 0.5796], ["O", 0.132, 0.8993, 0.299], ["O", 0.4196, 0.8635, 0.4178], ["Ga", 0.5437, 0.553, 0.9961], ["Zn", 0.5201, 0.7258, 0.8267], ["O", 0.6628, 0.2322, 0.6354], ["O", 0.8588, 0.2167, 0.7494], ["O", 0.2151, 0.8288, 0.0285], ["Ga", 0.5379, 0.3452, 0.1305], ["Ga", 0.2052, 0.7074, 0.1424], ["Ga", 0.323, 0.3492, 0.7568], ["Ga", 0.7772, 0.5641, 0.675], ["O", 0.2629, 0.6715, 0.2859], ["Ga", 0.0073, 0.8023, 0.3034], ["O", 0.2446, 0.7368, 0.8116], ["O", 0.4559, 0.8294, 0.6894], ["O", 0.8784, 0.5257, 0.7946], ["O", 0.74, 0.6189, 0.3554], ["O", 0.0572, 0.2403, 0.8864], ["O", 0.8827, 0.5117, 0.2392], ["O", 0.8103, 0.3353, 0.9909], ["O", 0.6569, 0.9635, 0.6432], ["O", 0.8527, 0.8553, 0.2909], ["Ga", 0.7852, 0.9439, 0.17], ["O", 0.8114, 0.6177, 0.0412], ["Ga", 0.1662, 0.468, 0.3516], ["Ga", 0.3293, 0.9366, 0.0216], ["Ga", 0.9328, 0.7205, 0.0492], ["O", 0.4027, 0.4436, 0.6523], ["O", 0.8289, 0.7195, 0.6881], ["O", 0.0276, 0.4678, 0.4285], ["O", 0.8895, 0.2776, 0.5255], ["Ga", 0.3424, 0.7136, 0.4148], ["O", 0.2623, 0.1439, 0.2123], ["O", 0.6197, 0.5717, 0.6559], ["O", 0.4804, 0.3235, 0.8114], ["O", 0.872, 0.8734, 0.0479], ["O", 0.4282, 0.9032, 0.1528], ["O", 0.2433, 0.7537, 0.5435], ["Ga", 0.4685, 0.9583, 0.3], ["O", 0.5904, 0.4234, 0.4678], ["O", 0.6617, 0.2463, 0.1715], ["O", 0.62, 0.1006, 0.8384], ["Ga", 0.896, 0.237, 0.8996], ["Ga", 0.5335, 0.9587, 0.7723], ["O", 0.2537, 0.0737, 0.9726], ["O", 0.0225, 0.1176, 0.3749], ["Ga", 0.9956, 0.438, 0.1536], ["O", 0.8502, 0.9661, 0.7759], ["O", 0.6499, 0.9678, 0.0737], ["O", 0.1229, 0.3185, 0.6163], ["O", 0.6673, 0.7509, 0.1942], ["Zn", 0.2845, 0.5928, 0.8828], ["Ga", 0.3587, 0.2317, 0.316], ["Ga", 0.984, 0.9654, 0.658], ["O", 0.6247, 0.4934, 0.1324], ["Ga", 0.7221, 0.3326, 0.5133], ["Ga", 0.6482, 0.1284, 0.292], ["Ga", 0.8203, 0.2225, 0.1269], ["Ga", 0.1209, 0.3805, 0.934], ["O", 0.0629, 0.1005, 0.6939], ["O", 0.266, 0.5914, 0.0487], ["O", 0.4602, 0.0765, 0.6722], ["Ga", 0.5327, 0.476, 0.7563], ["Ga", 0.0772, 0.7478, 0.5549], ["O", 0.2151, 0.4465, 0.8233], ["O", 0.7266, 0.2026, 0.4086], ["Ga", 0.7581, 0.101, 0.6747], ["O", 0.483, 0.1195, 0.3114], ["O", 0.2325, 0.3242, 0.0369], ["O", 0.0408, 0.8224, 0.7193], ["Zn", 0.5395, 0.8672, 0.5408], ["O", 0.1495, 0.4707, 0.1971], ["Ga", 0.8969, 0.5547, 0.4026], ["Ga", 0.3114, 0.1886, 0.065], ["O", 0.1885, 0.3007, 0.3513], ["O", 0.0547, 0.6148, 0.6463], ["O", 0.0043, 0.4674, 0.9962], ["Ga", 0.4176, 0.4452, 0.4915], ["O", 0.2445, 0.9575, 0.7355], ["O", 0.6387, 0.8391, 0.8344], ["Ga", 0.9687, 0.6709, 0.7672], ["Ga", 0.8083, 0.4894, 0.9383], ["Zn", 0.098, 0.2009, 0.2449], ["O", 0.4729, 0.1906, 0.0545], ["O", 0.0465, 0.9057, 0.5204], ["O", 0.0609, 0.9762, 0.9016], ["O", 0.8555, 0.1147, 0.9952], ["O", 0.4595, 0.6049, 0.4487], ["O", 0.4032, 0.3624, 0.2303]]}, "structure_after_r2scan": {"lattice_angstrom": [[11.217, 0.109, -0.05], [0.109, 11.517, 0.079], [-0.05, 0.079, 11.83]], "sites_fractional": [["O", 0.2549, 0.4983, 0.4707], ["O", 0.9671, 0.2795, 0.172], ["O", 0.8019, 0.531, 0.5297], ["O", 0.0482, 0.7209, 0.1633], ["Ga", 0.5315, 0.1988, 0.7358], ["Ga", 0.6354, 0.5866, 0.4831], ["Ga", 0.7102, 0.7909, 0.3424], ["Ga", 0.5634, 0.8251, 0.0856], ["O", 0.8066, 0.0857, 0.2164], ["O", 0.9952, 0.6989, 0.4163], ["Ga", 0.2867, 0.0746, 0.6615], ["Ga", 0.1449, 0.1141, 0.8524], ["Ga", 0.9032, 0.9793, 0.9339], ["O", 0.8691, 0.0543, 0.5788], ["O", 0.6369, 0.9479, 0.3036], ["O", 0.3791, 0.2838, 0.4715], ["O", 0.2674, 0.1974, 0.7651], ["Ga", 0.7395, 0.5923, 0.1848], ["Ga", 0.1354, 0.8326, 0.8701], ["Ga", 0.2964, 0.8045, 0.6795], ["O", 0.0214, 0.7163, 0.9125], ["Ga", 0.7469, 0.8498, 0.7318], ["Ga", 0.9792, 0.2369, 0.6486], ["Ga", 0.8764, 0.143, 0.4448], ["O", 0.5094, 0.7096, 0.0015], ["Ga", 0.1224, 0.9984, 0.4262], ["Ga", 0.2172, 0.2554, 0.5023], ["Ga", 0.3027, 0.4493, 0.1185], ["O", 0.4458, 0.5769, 0.8418], ["O", 0.6606, 0.7579, 0.4874], ["O", 0.4528, 0.9624, 0.9209], ["O", 0.6578, 0.5047, 0.8829], ["O", 0.4433, 0.4305, 0.0272], ["Ga", 0.5604, 0.0724, 0.981], ["O", 0.2312, 0.0914, 0.5121], ["Zn", 0.108, 0.4826, 0.5743], ["O", 0.1364, 0.9033, 0.3076], ["O", 0.4246, 0.8646, 0.4142], ["Ga", 0.5442, 0.5512, 0.9925], ["Zn", 0.5182, 0.7225, 0.8282], ["O", 0.6516, 0.2192, 0.635], ["O", 0.8522, 0.2216, 0.7499], ["O", 0.2198, 0.8278, 0.0205], ["Ga", 0.5425, 0.3495, 0.1311], ["Ga", 0.2158, 0.7111, 0.1378], ["Ga", 0.3185, 0.3505, 0.7588], ["Ga", 0.782, 0.5674, 0.6784], ["O", 0.2829, 0.6824, 0.2756], ["Ga", 0.0144, 0.8026, 0.2963], ["O", 0.2471, 0.7307, 0.8071], ["O", 0.4591, 0.8243, 0.6864], ["O", 0.8876, 0.5247, 0.795], ["O", 0.7345, 0.619, 0.3443], ["O", 0.0504, 0.2465, 0.8885], ["O", 0.8886, 0.5211, 0.2359], ["O", 0.8067, 0.3385, 0.9916], ["O", 0.6556, 0.9589, 0.6478], ["O", 0.8554, 0.851, 0.2859], ["Ga", 0.7822, 0.9367, 0.166], ["O", 0.8141, 0.6224, 0.0375], ["Ga", 0.1609, 0.4584, 0.3532], ["Ga", 0.327, 0.9417, 0.0207], ["Ga", 0.9398, 0.7213, 0.0451], ["O", 0.3987, 0.4398, 0.6526], ["O", 0.8291, 0.7214, 0.698], ["O", 0.0203, 0.4627, 0.4285], ["O", 0.8758, 0.2835, 0.5294], ["Ga", 0.3493, 0.7159, 0.4107], ["O", 0.263, 0.1464, 0.2135], ["O", 0.6205, 0.5652, 0.6592], ["O", 0.4808, 0.3236, 0.8128], ["O", 0.8767, 0.874, 0.047], ["O", 0.4262, 0.9057, 0.1492], ["O", 0.2477, 0.7518, 0.539], ["Ga", 0.4673, 0.9566, 0.2943], ["O", 0.5943, 0.4197, 0.4723], ["O", 0.6659, 0.2533, 0.1794], ["O", 0.6206, 0.0983, 0.8345], ["Ga", 0.8848, 0.2409, 0.8969], ["Ga", 0.526, 0.9546, 0.7711], ["O", 0.2492, 0.0811, 0.9799], ["O", 0.0184, 0.117, 0.3795], ["Ga", 0.9966, 0.4386, 0.1541], ["O", 0.8481, 0.9699, 0.7824], ["O", 0.649, 0.9637, 0.0651], ["O", 0.1195, 0.3176, 0.6118], ["O", 0.6703, 0.7542, 0.1859], ["Zn", 0.2812, 0.5907, 0.8873], ["Ga", 0.3607, 0.2337, 0.3161], ["Ga", 0.99, 0.9665, 0.6654], ["O", 0.6265, 0.4969, 0.1286], ["Ga", 0.7041, 0.3082, 0.5128], ["Ga", 0.6522, 0.1228, 0.2839], ["Ga", 0.8214, 0.2209, 0.1225], ["Ga", 0.1174, 0.3824, 0.937], ["O", 0.066, 0.1033, 0.701], ["O", 0.2624, 0.5894, 0.0481], ["O", 0.4501, 0.0744, 0.6775], ["Ga", 0.5338, 0.4741, 0.758], ["Ga", 0.0785, 0.7464, 0.5468], ["O", 0.2099, 0.4463, 0.827], ["O", 0.7213, 0.1841, 0.41], ["Ga", 0.7538, 0.0951, 0.6879], ["O", 0.484, 0.1173, 0.3083], ["O", 0.2284, 0.3263, 0.0417], ["O", 0.0417, 0.8238, 0.7247], ["Zn", 0.5435, 0.8635, 0.5417], ["O", 0.1517, 0.4712, 0.2027], ["Ga", 0.8953, 0.5627, 0.3979], ["Ga", 0.3134, 0.1911, 0.0708], ["O", 0.1864, 0.2939, 0.3547], ["O", 0.0555, 0.6188, 0.6416], ["O", 0.0009, 0.4715, 0.0007], ["Ga", 0.4179, 0.448, 0.4962], ["O", 0.2435, 0.9459, 0.7371], ["O", 0.6352, 0.838, 0.8394], ["Ga", 0.9768, 0.6725, 0.7676], ["Ga", 0.8173, 0.4943, 0.9388], ["Zn", 0.0955, 0.1962, 0.2486], ["O", 0.4774, 0.1882, 0.0529], ["O", 0.0464, 0.9059, 0.5283], ["O", 0.0624, 0.979, 0.9008], ["O", 0.8512, 0.1179, 0.991], ["O", 0.4655, 0.6038, 0.4544], ["O", 0.4048, 0.3609, 0.2277]]}, "run_times": ["r²SCAN and HSE06 on the channel's crystal in our DFT code (8 atoms): 26 s on 16 vCPUs (Intel Xeon).", "melt, quench and vibrations of the glass with PET-MAD, 6 runs (125 atoms): 3,439 to 6,053 s each on 4 vCPUs (AMD EPYC).", "r²SCAN relaxation of the glass in our DFT code, 6 runs (125 atoms): 181 to 2,548 s each on 16 vCPUs (AMD EPYC, Intel Xeon).", "levels of the glass in our DFT code, once with HSE06 and twice with dielectric-dependent PBE0, 6 runs (125 atoms): 420 to 865 s each on 16 vCPUs (AMD EPYC, Intel Xeon).", "melt and quench of the insulator on the channel with PET-MAD, 10 runs (241 atoms): 1,138 to 1,603 s each on 16 vCPUs (AMD EPYC).", "r²SCAN relaxation of the stack in our DFT code, 10 runs (241 atoms): 120 to 418 s each on 16 vCPUs (AMD EPYC, Intel Xeon)."]}